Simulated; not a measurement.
{"property": "adsorption energy beyond DFT", "adsorbate": "HCl", "adsorbate_name": "hydrogen chloride", "adsorbate_formula": "HCl", "surface": "bare hexagonal La₂O₃(0001)", "series": ["Adsorption of the hydrides of Si, P, S and Cl on bare hexagonal La₂O₃(0001), changing the element", "Adsorption of the hydrogen halides on bare hexagonal La₂O₃(0001), changing the halogen", "Adsorption of HCl on bare oxides, changing the oxide", "Adsorption of HCl on hexagonal La₂O₃(0001), changing how the surface is ended"], "definition": "The energy of the slab with one adsorbate, less those of the relaxed clean slab and the free adsorbate, so that a negative one means binding. It has no zero-point, thermal or spin–orbit term.", "slab": "The slab was cut from the bulk crystal, with 2 layers of five planes, of which the lowest is held. Its back is bare and relaxed. Its cell has 54 O and 36 La, and one adsorbate on one side, which is 0.83 per nm².", "structures": "A value beyond DFT is from single points on r²SCAN+rVV10's lattice and structures, and not at its own minimum. The structure with the adsorbate is the lowest found in which it stays whole, from poses that learned potentials proposed. Its Cl is bonded to 1 La of the surface.", "methods": {"RPA": "Exact exchange and the RPA's correlation on PBEsol's orbitals, with PAW, cutoffs of 570 eV for the orbitals and 200 eV for the response, and the DFT code's own corrections for that cutoff and for the mesh. It takes the whole slab, without spin, in a cell 24 Å high, with the Γ point, and the free adsorbate in a box. rSE adds renormalised single excitations.", "the functionals": "Plane-wave PAW DFT, with a dipole correction and Gaussian smearing of 0.01 eV, extrapolated to none. r²SCAN+rVV10 relaxed the slabs at a cutoff of 570 eV with the Γ point. rev-vdW-DF2, RPBE-D3, HSE06-D3 and ωB97M-V are self-consistent single points on those structures, at 510 eV (570 for ωB97M-V). D3 is the dftd3 library's, with zero damping for RPBE and Becke–Johnson damping for HSE06. The free adsorbate is in a box, at Γ. The DFT code's cutoffs are the middle of a smooth edge, and its single points have its search for lower electronic states. The slab's runs have no spin, and that with the adsorbate was tested for a magnetic state."}, "known_errors": {"beyond DFT": "This sort of face and adsorbate is unchecked against measurements. Against 13 measured energies of small molecules on bare TiO₂, RPA+rSE erred by 0.23 eV (29%) on average, nearly all by binding too strongly, which missed our marks; RPA erred by 0.06 eV (8%) on average, which met our marks; r²SCAN+rVV10 erred by 0.14 eV (18%) in the same cases. rSE can overshoot in bonds to a metal with an empty d shell. In 76 adsorptions on covalent faces, mostly weak ones (with a median of 0.4 eV), correcting a cluster to CCSD(T) moved RPA+rSE by 0.03 eV (6%) on average, and the RPA alone lay 0.09 eV (17%) from the result. In tests of convergence alone, a finer mesh or a higher response cutoff moved the RPA by 0.01 eV (1%) on average.", "the functionals": "Against 25 measured energies of small molecules on bare MgO, TiO₂ and ZnO, r²SCAN+rVV10 passed our check. It missed them by 0.12 eV on average (20% of their mean), always binding too strongly, and changes between like cases by 0.08 eV (23%). The other methods' errors in the energies were 9% in rev-vdW-DF2, 17% in RPBE-D3, 24% in HSE06-D3 and 19% in ωB97M-V. None of those adsorbates had Cl, so this case counts as unchecked. In 76 adsorptions of molecules on silicon and, less often, its oxide and nitride, mostly weak ones, the mean differences from our values corrected to CCSD(T) were 8% (0.05 eV) for r²SCAN+rVV10, 10% for rev-vdW-DF2, 12% for ωB97M-V, 15% for RPBE-D3 and 17% for HSE06-D3. In 70 random cases, two searches that were at least as thorough as this one differed by over 0.05 eV in five (by up to 1.2 eV, or about 50%), and in a sixth only one of them found a minimum with the molecule whole. So a lower structure is missed in a few per cent or more. In 25 cases, 1.3 to 2 times the area moved the energy by 0.02 eV on average (1%), and 0.19 at most. In 27 cases on nine crystalline faces, a slab half as thick again moved it by 0.01 eV on average (1%) and 0.08 at most, but on rutile TiO₂(110) the thickness moved it by up to 0.3 eV (12%)."}, "notes": ["In r²SCAN+rVV10 the search also met a lower product of a reaction, so the whole adsorbate is at best metastable."], "adsorption_energy_eV": {"RPA+rSE": -0.26, "RPA": -0.2, "r²SCAN+rVV10": -0.27, "rev-vdW-DF2": -0.22, "RPBE-D3": -0.16, "HSE06-D3": -0.31, "ωB97M-V": -0.27}, "agreement": "All the methods agree on the sign.", "parts_of_RPA+rSE_eV": {"without_correlation": 0.13, "RPA_correlation": -0.33, "single_excitations": -0.06}, "structure": {"about": "In Å, from the slab's nearest atom, with z along the outward normal.", "cell_ang": [[11.786, 0.0, 0.0], [-5.893, 10.207, 0.0], [0.0, 0.0, 27.0]], "adsorbate": ["Cl -1.53 -0.79 2.61", "H -2.57 -1.28 3.19"], "nearest_atoms_of_the_slab": ["O 0.00 0.00 0.00", "La -1.99 -1.14 -0.56", "O -3.97 -0.01 0.01", "O -1.99 -3.42 0.01", "La -0.02 2.27 -0.59", "La 1.95 -1.15 -0.59", "O -1.99 3.39 0.03", "La -3.95 2.26 -0.58", "La -5.92 -1.15 -0.59", "O 1.94 -3.42 0.03"]}, "run_times": ["the RPA on PBEsol's orbitals, in the DFT code (92 atoms): 69 s on one H100.", "the RPA on PBEsol's orbitals, in the DFT code, 2 runs (2 to 90 atoms): 21 to 57 s each on one H200."]}